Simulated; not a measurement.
{"formula": "Zn2NiIrO6", "space_group": "P2_1/c", "property": "orbital make-up of the electronic states", "method": {"name": "r²SCAN+U (U = 2.4 eV on Ni), with Löwdin's projections of the states", "program": "our DFT code", "known_error": "In our tests on eleven compounds of Cr to Ni, VASP's U, which acts on other orbitals than our DFT code's, gave the d states 1 to 9 points more of the valence edge, in one made the lowest empty state another band's, and moved the d states' centre up by up to 0.4 eV and the anion's p down by up to 0.6 in the five where those were compared, while another choice of orbitals often changes a share by 10 to 60% of itself."}, "notes": ["Our DFT code projects the states on free atoms' orbitals, made orthogonal by Löwdin's method, and our own script averages over energy, so counts and shares are approximate.", "A shell's centre is the mean energy of the middle 80% of its filled states, over all its element's atoms, and its marks are the means around their 10% and 90% points. Its count includes its share of the bonds, so a formally empty shell has one too.", "What a shell has below the lowest energy that is counted, as in the 2s bands of N, O and F, is left out, so its count can be short.", "In our tests against measurement (in arXiv:1505.05245 and arXiv:2007.11150), r²SCAN put the d states of Zn and Cd 1.6 to 3.2 eV too high.", "Energies are from the valence-band top, and states are counted down to −12 eV, or −17 for Zn 3d. A shell may have gaps between its marks, so its centre is a mean and needn't be a level. Weight in a distant band can pull a mark far out, and the centre too.", "The U lowers the filled states of the shell that it acts on and raises the empty ones, so these figures depend on its size.", "The shares of the highest filled and the lowest empty state are means over any states that are degenerate with them. Those within 0.3 eV can differ, since a flatter band nearby can outweigh that state.", "The rest of the states lies in shells that aren't named, such as most elements' outer s, or in no orbital, as between the atoms. Most metals' empty p shells aren't projected on, so their neighbours' counts and shares take in part of that weight.", "These states are calculated without spin–orbit coupling, which would split Ir 5d, and could mix or swap the make-up of the band edges.", "The remaining notes are on the crystal's structure and ground state.", "The ground state's band edges weren't searched for again with spin–orbit coupling, so its gap with that may be too wide. The ground state's two gaps alone don't show whether spin–orbit coupling has inverted the bands.", "With spin–orbit coupling a gap in r²SCAN+U is usually too narrow, unless the bands are inverted, so it needn't be nearer the real one than the gap without.", "The magnetic orders were compared without spin–orbit coupling, which is strong on Ir, and can change which is lowest.", "r²SCAN+U can choose the wrong magnetic order, or give one to a crystal that really has none."], "caution": "The crystal's structure or ground state is in some doubt; see the notes after the results.", "values": {"filled_shells": {"Zn 3d": {"electrons_per_atom": 9.9, "centre_eV": -5.12, "lower_mark_eV": -6.3, "upper_mark_eV": -3.2}, "Ni 3d": {"electrons_per_atom": 8.2, "centre_eV": -3.16, "lower_mark_eV": -5.8, "upper_mark_eV": -1.3}, "Ir 5d": {"electrons_per_atom": 6.1, "centre_eV": -4.89, "lower_mark_eV": -7.4, "upper_mark_eV": -0.6}, "O 2p": {"electrons_per_atom": 5.1, "centre_eV": -3.61, "lower_mark_eV": -6.9, "upper_mark_eV": -0.9}}, "shares_within_0.3_eV_of_the_valence_band_top_percent": {"O 2p": 59, "Ir 5d": 30, "Ni 3d": 4, "Zn 3d": 3, "the rest": 4}, "shares_within_0.3_eV_of_the_conduction_band_bottom_percent": {"Ir 5d": 46, "O 2p": 44, "Ni 3d": 3, "Zn 3d": 2, "the rest": 5}, "shares_of_the_highest_filled_state_percent": {"O 2p": 58, "Ir 5d": 31, "Ni 3d": 6, "Zn 3d": 2, "the rest": 3}, "shares_of_the_lowest_empty_state_percent": {"Ir 5d": 50, "O 2p": 40, "Ni 3d": 2, "Zn 3d": 1, "the rest": 7}}, "structure": {"cell": {"a": 5.161, "b": 5.151, "c": 9.124, "beta": 123.65}, "sites": [["Zn", "4e", 0.2296, 0.0335, 0.7422], ["Ni", "2a", 0, 0, 0], ["Ir", "2d", 0.5, 0, 0.5], ["O", "4e", 0.1426, 0.0894, 0.2603], ["O", "4e", 0.2351, 0.6685, 0.0574], ["O", "4e", 0.418, 0.1839, 0.076]], "relaxed_in": "r²SCAN+U (U = 2.4 eV on Ni)", "starting_structure": "a calculated one from the Materials Project"}, "ground_state": {"method": "r²SCAN+U", "program": "our DFT code", "energy_above_hull_meV_per_atom": 74, "magnetic_order": "antiferromagnetic"}, "notes_on_the_results": {"notes": ["The remaining notes are on the crystal's structure and ground state.", "The electrons with a U may settle in several states, and this is the lowest that a search found in this cell.", "The crystal has moments on Ir, which has no U, and in our tests on such compounds the gap in r²SCAN+U was typically a third of HSE06's."]}, "run_times": {"this_property": ["Our DFT code, r²SCAN+U single point with density of states (40 atoms, 100 k-points, 648-point k-mesh for the density of states, spin-polarised): 9.2 min on 16 vCPUs (AMD EPYC)."]}}